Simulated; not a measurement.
{"formula": "Ni2SiO4", "space_group": "Fd-3m", "property": "the elastic constants, and the bulk, shear and Young's moduli", "method": {"name": "small strains, starting from the crystal as relaxed in r²SCAN+D3", "program": "our DFT code", "run_in": "r²SCAN+D3", "as_run": ["Our DFT code strained the relaxed crystal, in r²SCAN+D3."], "in_general": "The cell is strained slightly along each independent direction, its atoms are relaxed, and the elastic constants are read from the stresses, in the ground state's own method and magnetic order. The moduli are Hill's means for a dense polycrystal at 0 K. They say how a perfect crystal gives at first, and nothing of when it yields or breaks. Our DFT code, VASP or ABINIT gives the forces and stresses, and our own scripts fit the constants to them. Outside our DFT code they also relax the atoms, and they correct VASP's stress for its cutoff."}, "notes": ["Our DFT code strained the relaxed crystal, in r²SCAN+D3."], "values": {"bulk_modulus_in_GPa": 236, "shear_modulus_in_GPa": 108, "Young's_modulus_in_GPa": 281}, "structure": {"origin_choice": 2, "cell": {"a": 8.022}, "sites": [["Ni", "16c", 0, 0, 0], ["Si", "8b", 0.375, 0.375, 0.375], ["O", "32e", 0.2561, 0.2561, 0.2561]], "relaxed_in": "r²SCAN+D3", "starting_structure": "a measured one from the Crystallography Open Database"}, "notes_on_the_results": {"notes": ["Elastic constants in GPa (atoms relaxed under strains of about 1%, averaged over magnetic domains): C₁₁ = 387, C₁₂ = 161, C₄₄ = 104.", "A polycrystal, by Hill's mean: bulk modulus 236 GPa, shear modulus 108 GPa, Young's modulus 281 GPa, Poisson's ratio 0.30."]}, "run_times": {"this_calculation": ["Our DFT code, r²SCAN+D3 relaxation in a fixed cell for the elastic constants, 5 runs (28 atoms, 72 k-points, spin-polarised): from 13 s (1 step) to 62 s (5 steps) on 16 vCPUs, summing to 3.3 min."]}}